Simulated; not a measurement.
{"formula": "V2NiB2", "space_group": "P4/mbm", "property": "Bader charges", "method": {"name": "r²SCAN, with Bader's analysis of the density", "program": "our DFT code", "known_error": "In our tests on over 100 crystals, our DFT code's and VASP's mean charges of an element differed by 0.01 e in the median, and by about 0.3 e at most, in perchlorates, where our DFT code's match a calculation with all the electrons."}, "notes": ["A Bader charge is not an oxidation state: in a salt it's usually smaller, and in an alloy it also counts how the atoms share the space.", "Our own script averages the atoms' charges, and gives any maximum of the density on a bond between two like atoms of a non-metal or metalloid to those atoms.", "Electrons between the atoms, as in an electride, count as an atom's unless the density has a maximum there."], "structure": {"cell": {"a": 5.438, "c": 3.131}, "sites": [["V", "4g", 0.1769, 0.6769, 0], ["Ni", "2b", 0, 0, 0.5], ["B", "4h", 0.3858, 0.8858, 0.5]], "relaxed_in": "r²SCAN", "starting_structure": "a calculated one from the Alexandria database"}, "values": {"mean_charges_e": {"V": 1.23, "Ni": -0.42, "B": -1.02}, "mean_basin_volumes_Å3": {"V": 8.5, "Ni": 11.2, "B": 9.1}}, "ground_state": {"method": "r²SCAN", "program": "our DFT code", "energy_above_hull_meV_per_atom": 87, "magnetic_order": "none"}, "run_times": {"this_property": ["Our DFT code, r²SCAN single point with Bader charges (10 atoms, 980 k-points): 53 s on 4 vCPUs (Intel Xeon)."]}}